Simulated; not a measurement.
{"formula": "NaLiCO3", "space_group": "P-6", "property": "electric field gradients and quadrupole couplings", "method": {"name": "r²SCAN", "program": "dft", "known_error": "In our tests on 74 crystals, 83 quadrupole couplings of various elements lay typically 10% from the measured ones, and within 25% four times in five, though small ones can be far off."}, "notes": ["The gradients are for atoms at rest. Vzz is the tensor's principal value of largest size. A coupling is the size of eQVzz/h, for the isotope's tabulated quadrupole moment Q (Stone, IAEA, INDC(NDS)-0833, 2021). A site's number counts its element's sites in the structure's order.", "The remaining notes are on the crystal's structure and ground state.", "The gap in r²SCAN is typically 20 to 30% too narrow, by our tests."], "caution": "Some of these results are doubtful; see the notes after them.", "values": {"sites": {"Na1": {"Vzz_1e21_V_per_m2": 1.0, "asymmetry": 0.18, "Vzz_axis": "at right angles to c (towards a neighbouring O)", "isotope": "23Na", "quadrupole_coupling_size_MHz": 2.5, "highest_NQR_line_MHz": 1.26}, "Na2": {"Vzz_1e21_V_per_m2": 1.01, "asymmetry": 0.31, "Vzz_axis": "at right angles to c", "isotope": "23Na", "quadrupole_coupling_size_MHz": 2.53, "highest_NQR_line_MHz": 1.29}, "Na3": {"Vzz_1e21_V_per_m2": 1.81, "asymmetry": 0.03, "Vzz_axis": "at right angles to c", "isotope": "23Na", "quadrupole_coupling_size_MHz": 4.56, "highest_NQR_line_MHz": 2.28}, "Li1": {"Vzz_1e21_V_per_m2": -0.077, "asymmetry": 0.93, "isotope": "7Li", "quadrupole_coupling_size_MHz": 0.075, "highest_NQR_line_MHz": 0.042}, "Li2": {"Vzz_1e21_V_per_m2": 0.075, "asymmetry": 0.8, "isotope": "7Li", "quadrupole_coupling_size_MHz": 0.072, "highest_NQR_line_MHz": 0.04}, "Li3": {"Vzz_1e21_V_per_m2": -0.087, "asymmetry": 0.55, "isotope": "7Li", "quadrupole_coupling_size_MHz": 0.084, "highest_NQR_line_MHz": 0.044}, "C1": {"Vzz_1e21_V_per_m2": 3.2, "asymmetry": 0.0}, "C2": {"Vzz_1e21_V_per_m2": 3.18, "asymmetry": 0.0}, "C3": {"Vzz_1e21_V_per_m2": 3.13, "asymmetry": 0.0}, "C4": {"Vzz_1e21_V_per_m2": 3.43, "asymmetry": 0.01}, "C5": {"Vzz_1e21_V_per_m2": 3.04, "asymmetry": 0.04}, "O1": {"Vzz_1e21_V_per_m2": -12.8, "asymmetry": 0.94, "isotope": "17O", "quadrupole_coupling_size_MHz": 7.9, "highest_NQR_line_MHz": 2.11}, "O2": {"Vzz_1e21_V_per_m2": -12.8, "asymmetry": 0.93, "isotope": "17O", "quadrupole_coupling_size_MHz": 7.92, "highest_NQR_line_MHz": 2.12}, "O3": {"Vzz_1e21_V_per_m2": -12.6, "asymmetry": 0.95, "isotope": "17O", "quadrupole_coupling_size_MHz": 7.81, "highest_NQR_line_MHz": 2.08}, "O4": {"Vzz_1e21_V_per_m2": 12.4, "asymmetry": 0.99, "isotope": "17O", "quadrupole_coupling_size_MHz": 7.67, "highest_NQR_line_MHz": 2.03}, "O5": {"Vzz_1e21_V_per_m2": 12.3, "asymmetry": 0.92, "isotope": "17O", "quadrupole_coupling_size_MHz": 7.61, "highest_NQR_line_MHz": 2.04}, "O6": {"Vzz_1e21_V_per_m2": 12.3, "asymmetry": 0.89, "isotope": "17O", "quadrupole_coupling_size_MHz": 7.64, "highest_NQR_line_MHz": 2.06}, "O7": {"Vzz_1e21_V_per_m2": 12.6, "asymmetry": 0.96, "isotope": "17O", "quadrupole_coupling_size_MHz": 7.8, "highest_NQR_line_MHz": 2.08}, "O8": {"Vzz_1e21_V_per_m2": 12.4, "asymmetry": 0.92, "isotope": "17O", "quadrupole_coupling_size_MHz": 7.65, "highest_NQR_line_MHz": 2.05}, "O9": {"Vzz_1e21_V_per_m2": 12.4, "asymmetry": 0.93, "isotope": "17O", "quadrupole_coupling_size_MHz": 7.67, "highest_NQR_line_MHz": 2.05}}}, "structure": {"cell": {"a": 14.302, "c": 3.28}, "sites": [["Na", "3j", 0.077, 0.2175, 0], ["Na", "3j", 0.1077, 0.5358, 0], ["Na", "3j", 0.4526, 0.2127, 0], ["Li", "3k", 0.2093, 0.7685, 0.5], ["Li", "3k", 0.2275, 0.1413, 0.5], ["Li", "3k", 0.5126, 0.414, 0.5], ["C", "1b", 0, 0, 0.5], ["C", "1d", "1/3", "2/3", 0.5], ["C", "1f", "2/3", "1/3", 0.5], ["C", "3j", 0.0151, 0.6804, 0], ["C", "3k", 0.3421, 0.0119, 0.5], ["O", "3j", 0.1165, 0.7107, 0], ["O", "3j", 0.2493, 0.233, 0], ["O", "3j", 0.4213, 0.3659, 0], ["O", "3k", 0.0813, 0.3376, 0.5], ["O", "3k", 0.0938, 0.0081, 0.5], ["O", "3k", 0.2403, 0.5799, 0.5], ["O", "3k", 0.3351, 0.0983, 0.5], ["O", "3k", 0.4355, 0.019, 0.5], ["O", "3k", 0.5722, 0.3232, 0.5]], "relaxed_in": "r²SCAN", "starting_structure": "a calculated one from the Materials Project"}, "ground_state": {"method": "r²SCAN", "program": "dft", "energy_above_hull_meV_per_atom": 0, "magnetic_order": "none"}, "notes_on_the_results": {"notes": ["Where the asymmetry is near 1, Vzz's sign and axis say little."]}, "run_times": {"this_property": ["r²SCAN single point with electric field gradients (54 atoms, 99 k-points): 24 s on 16 vCPUs (AMD EPYC)."]}}